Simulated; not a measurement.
{"formula": "Cu2Ge", "space_group": "P4/nmm", "property": "orbital make-up of the electronic states", "method": {"name": "r²SCAN, with Löwdin's projections of the states", "program": "our DFT code", "known_error": "In our tests on 61 crystals, our DFT code and VASP agreed within 0.05 eV on a centre and 1 point on a share nine times in ten, but another choice of orbitals often changes a share by 10 to 60% of itself, and typically moves a centre by 0.1 eV, or by 0.3 for an early metal's d and 0.7 for a metal's p."}, "notes": ["Our DFT code projects the states on free atoms' orbitals, made orthogonal by Löwdin's method, and our own script averages over energy, so counts and shares are approximate.", "A shell's centre is the mean energy of the middle 80% of its filled states, over all its element's atoms, and its marks are the means around their 10% and 90% points. Its count includes its share of the bonds, so a formally empty shell has one too.", "Energies are from the Fermi level, and states are counted down to −12 eV, or −17 for Ge 4s and Ge 4p. A shell may have gaps between its marks, so its centre is a mean and needn't be a level. Weight in a distant band can pull a mark far out, and the centre too.", "Densities of states are of both spins, and are converged to about 5%, except beside narrow peaks and in dips. Those at the Fermi level are averaged over about 0.1 eV, so beside a steep edge they take in its tail.", "The rest of the states lies in shells that aren't named, such as most elements' outer s, or in no orbital, as between the atoms. Most metals' empty p shells aren't projected on, so their neighbours' counts and shares take in part of that weight."], "values": {"filled_shells": {"Cu 3d": {"electrons_per_atom": 9.7, "centre_eV": -3.42, "lower_mark_eV": -4.8, "upper_mark_eV": -2.2}, "Ge 4s": {"electrons_per_atom": 1.6, "centre_eV": -8.6, "lower_mark_eV": -11.0, "upper_mark_eV": -2.1}, "Ge 4p": {"electrons_per_atom": 3.2, "centre_eV": -3.65, "lower_mark_eV": -6.9, "upper_mark_eV": -0.6}}, "states_at_the_fermi_level_per_eV_per_atom": 0.34, "mean_states_per_eV_per_atom_in_ranges_from_the_fermi_level": {"−1.5 to 0 eV": 0.42, "−0.3 to 0 eV": 0.34, "0 to 0.3 eV": 0.33, "0 to 1.5 eV": 0.26}, "shares_at_the_fermi_level_percent": {"Ge 4p": 53, "Cu 3d": 25, "Ge 4s": 6, "the rest": 16}, "states_at_the_fermi_level_per_eV_per_atom_of_its_element": {"Cu 3d": 0.13, "Ge 4s": 0.064, "Ge 4p": 0.54}}, "structure": {"origin_choice": 2, "cell": {"a": 3.699, "c": 5.949}, "sites": [["Cu", "2a", 0.75, 0.25, 0], ["Cu", "2c", 0.25, 0.25, 0.2967], ["Ge", "2c", 0.25, 0.25, 0.7033]], "relaxed_in": "r²SCAN", "starting_structure": "a calculated one from the Alexandria database"}, "ground_state": {"method": "r²SCAN", "program": "our DFT code", "energy_above_hull_meV_per_atom": 81, "magnetic_order": "none"}, "notes_on_the_results": {"notes": ["Within 1.5 eV of the Fermi level the density of states, per eV and atom and averaged over about 0.1 eV, is highest (0.49) at −1.25 eV. Within 1.5 eV of the Fermi level it is lowest (0.24) at +1.10 eV."]}, "run_times": {"this_property": ["Our DFT code, r²SCAN single point with density of states (6 atoms, 600 k-points, 3,564-point k-mesh for the density of states): 32 s on 4 vCPUs (AMD EPYC)."]}}